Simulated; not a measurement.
{"subject": "A step of wet etching: the Zr–O bond of Zr(OH)₃–OZr(OH)₃, attacked in water by acetic acid, with 3 further water molecules", "context": "The cluster is a free molecule that stands for one site of ZrO₂, with no lattice to hold it. A metal starts with at most four neighbours here, fewer than it has in many solids, and so may react far more easily than its film. Its levels include its uptake of water, which is taken to be fast, so they aren't like for like with a nonmetal's. It can take up only the case's own few waters, which it shares with any second metal, so it may still have too few. The etchant is met in etchants and developers with acetic acid. Clusters and etchants are crossed systematically, so this needn't be a workable etch, and one step's rate isn't a film's etch rate.", "cluster_smiles": "[OH][Zr]([OH])([OH])[O:2][Zr:1]([OH])([OH])[OH]", "etchant_smiles": "[OH:3]C(C)=O", "numbered_atoms": "1 is the centre, 2 leaves it, and 3 or an atom like it attacks. Protons on N, O, S and halogens are free to move, so the names are of the starting forms.", "total_charge": 0, "method": {"search": "A learned potential (OrbMol-v2), with a correction for the solvent that we fitted to DFT, searched at random for the complexes, intermediates and saddles, with protons passing directly or by way of the other molecules. It kept only paths on which the named etchant breaks the named bond, though a water may bind the centre too, and which leave the cluster's other bonds whole. So an attack by another of the molecules, on another bond or on a capping group may be faster. It also left out structures with a further bridge to a metal, which can be much lower. Most of that search ran on a quicker network that we taught to copy the potential, which then refined the lowest. A second search tried more of the waters on each metal, and other ways of sharing them and their protons, at the minima and saddles of the likelier paths, and a third did so again at those that then seemed to decide the barrier. DFT converged those that seemed clearly lower, and ωB97M-V chose among them. B3LYP-D4 binds each of a metal's ligands about 10 kJ/mol more weakly than ωB97M-V. That, and its liking for H₃O⁺, were then allowed for in choosing those forms, the paths and the side wells. All structures are closed shells, so no path by way of radicals, or of the solid's own electrons and holes, was searched.", "structures_and_vibrations": "B3LYP-D4 in PySCF, in a C-PCM continuum of water with SMD's radii (but at least 2 Å for metals), then converged the lowest candidates, followed each saddle downhill to both its ends by relaxations in short steps, and gave the vibrations, by differences of its forces. Its basis is def2-SVP on H to F, and def2-TZVP on heavier atoms without the main groups' f functions, with diffuse functions on N, chalcogens and halogens. Every structure, vibration and energy here is from DFT or beyond. ", "energies": "Final energies are single points by PySCF, in the def2-TZVPD basis with density fitting, in SMD's continuum of water at 25 °C, with SMD18's radii for Br and I and at least 2 Å for each metal. Elements past Kr have def2's scalar-relativistic core potentials, and there is no other relativity, no spin–orbit coupling and no counterpoise correction. The second continuum is C-PCM, with 1.2 times the van der Waals radii (1.32 Å for H, and at least 2.4 Å for metals) and no surface tensions. The values in a vacuum are on the same structures. There most ions with two or more negative charges don't bind their last electrons, which only the basis holds in. CCSD(T) is a composite estimate of its basis limit in a vacuum, with ωB97M-V's solvation energy added: Hartree–Fock in quadruple zeta, MP2's correlation extrapolated from triple and quadruple zeta (both by PySCF), and Psi4's DLPNO-CCSD(T) less its local MP2 in triple zeta, with its normal cut-offs, but for a tight one on pairs and looser ones on triples. The bases are jun-cc-pV(n+d)Z for H, B to F and Al to Cl, cc-pwCVnZ for the d block, and aug-cc-pwCVnZ less its highest diffuse shell for the heavier p block, with core potentials from Cu on. The d block's outer cores and the heavier p block's d shells are correlated, and other cores are frozen. On 14 small reactions of ours, the local approximation was 0.014 eV (0.6% of their mean size) from canonical CCSD(T) on average, and at most 0.04 eV (3%), and bound every complex a little too weakly.", "charges_and_bond_orders": "Charges, Wiberg's bond orders (both in intrinsic atomic orbitals) and frontier levels are ωB97M-V's in SMD. Atoms are numbered by their lines in that point's own structure, and angles are in degrees.", "free_energies": "A free energy adds to each method's energy the zero-point and thermal terms of a rigid rotor and harmonic oscillator, with Grimme's free-rotor entropy for soft modes, at 1 mol/L. Each state is the lowest arrangement that was found for it, with no symmetry number or entropy of conformers, so values are for one bond. Changes of conformer and of hydrogen bonds, the moves of protons away from an intermediate's centre or within the reactants' and products' complexes, and a metal's uptake of water are all taken to be fast.", "barriers_and_rates": "The barrier is the largest rise in free energy along the path, from the separate reactants, their complex, or any intermediate that is reached before that rise's top. B3LYP-D4, with estimated thermal terms, judges which minima off the path are so reached. But where such a minimum seemed deep enough to raise the barrier, and its way in lay within about 30 kJ/mol of that top, ωB97M-V at 25 °C settles it for all methods. Every method's barrier is along the path that is lowest by ωB97M-V, which needn't be its own lowest. Rates are Eyring's, with no tunnelling or recrossing. The continuum is that of pure water at 25 °C at every temperature, which is a rough stand-in for a hot or concentrated bath, and its own entropy is counted in the energy. Bringing molecules together costs a gas's entropy here, so a barrier from the separate reactants probably grows too fast with temperature, by roughly 15 kJ/mol in 100 K, and these rates give no reliable activation energy."}, "known_errors": "These calculations missed their check against measurements, in every method. On 31 measured rates of molecules in water, ωB97M-V's barriers are 13 kJ/mol (17%) off on average, which is over a hundredfold in rate. It orders 49 of 53 clearly different pairs of molecules' rates rightly, but its differences are about as far off as the measured ones are large. Against 19 etch rates of Si, Ge and their compounds, each taken as one site's barrier, it's 27 kJ/mol (30%) off, and orders only 16 of 21 clear pairs rightly, so it doesn't predict selectivities. Its 22 activation energies are 30 kJ/mol (51%) too low on average. No molecule tested an oxidation, fluoride's attack on Si, or any bond of Si or Ge but Si–O, and nothing tested HfO₂, ZrO₂, a low-k film or any III–V compound but AlN. For metals, ωB97M-V's barriers are 15 kJ/mol (29%) too low on average for eight exchanges on dissolved Al and Ga. Against nine etch rates of metals' oxides they are 44 (54%) too low, and order only 8 of 14 clear pairs rightly. In our own tests, three new searches in place of the one, with an earlier and less thorough way of following them up, moved 102 barriers by 4 kJ/mol (6%) on average, 13 of them by over 10, and by at most 26. Converging and vibrating the structures again in a triple-zeta basis on every atom moved 21 smaller cases' barriers by 1.2 kJ/mol (1.4%) on average, and by at most 4. The forces leave out the grid's response. Adding it, on a finer grid, moved 34 structures' free energies by 0.3 kJ/mol on average (0.4% of a typical barrier), and by at most 3.", "separate_reactants": {"about": "The zero of every level is the cluster alone at 1 mol/L, and the etchant together with its waters at 1 mol/L, each in the continuum. Its metal has taken up no more water there, so the other levels include any that it then binds.", "cluster": {"centre": "Zr6", "centre's_charge": 1.84, "centre's_neighbours": [{"atoms": "Zr6–O5", "group": "O(Zr), which leaves", "length_ang": 1.965, "bond_order": 0.93, "charge": -0.84, "hydrogen_bonds_accepted": 0}, {"atoms": "Zr6–O7", "group": "OH", "length_ang": 2.01, "bond_order": 0.8, "charge": -0.86, "hydrogen_bonds_accepted": 1, "angle_from_the_leaving_atom": 103}, {"atoms": "Zr6–O8", "group": "OH", "length_ang": 1.994, "bond_order": 0.86, "charge": -0.87, "hydrogen_bonds_accepted": 0, "angle_from_the_leaving_atom": 111}, {"atoms": "Zr6–O9", "group": "OH", "length_ang": 1.986, "bond_order": 0.89, "charge": -0.86, "hydrogen_bonds_accepted": 0, "angle_from_the_leaving_atom": 114}], "highest_filled_eV": -10.892, "lowest_empty_eV": 0.507}, "etchant_with_its_waters": {"molecules": "C₂H₄O₂ + 3 H₂O", "highest_filled_eV": -10.681}}, "mechanism": "binding first: the metal takes a new group, beside its waters or in place of one, and the bond breaks afterwards", "lowest_path_found": [{"point": "the reactants' complex", "molecules": "Zr₂H₁₃O₁₀⁺ + C₂H₃O₂⁻", "free_energy_at_25_C_kJ_per_mol": {"ωB97M-V": -68.2, "PBE0-D3(BJ)": -51.1, "r²SCAN-D4": -68.3, "LC-ωPBE-D3(BJ)": -63.4, "ωB97M-V in C-PCM": -91.0}, "energy_without_thermal_terms_by_ωB97M-V_kJ_per_mol": -147.8, "centre": "Zr6", "centre's_charge": 1.74, "centre's_neighbours": [{"atoms": "Zr6–O5", "group": "O(Zr), which leaves", "length_ang": 1.969, "bond_order": 0.96, "charge": -0.82, "hydrogen_bonds_accepted": 0}, {"atoms": "Zr6–O7", "group": "OH", "length_ang": 1.994, "bond_order": 0.89, "charge": -0.85, "hydrogen_bonds_accepted": 0, "angle_from_the_leaving_atom": 101}, {"atoms": "Zr6–O8", "group": "OH₂", "length_ang": 2.286, "bond_order": 0.34, "charge": -0.72, "hydrogen_bonds_accepted": 0, "angle_from_the_leaving_atom": 97}, {"atoms": "Zr6–O9", "group": "OH₂", "length_ang": 2.335, "bond_order": 0.3, "charge": -0.74, "hydrogen_bonds_accepted": 0, "angle_from_the_leaving_atom": 88}, {"atoms": "Zr6–O15", "group": "OH", "length_ang": 2.039, "bond_order": 0.75, "charge": -0.83, "hydrogen_bonds_accepted": 1, "angle_from_the_leaving_atom": 95}, {"atoms": "Zr6–O16", "group": "OH₂", "length_ang": 2.295, "bond_order": 0.32, "charge": -0.74, "hydrogen_bonds_accepted": 0, "angle_from_the_leaving_atom": 165}]}, {"point": "saddle 1", "what": "Between the two ends of its descents, Zr6–O10 forms and H28 moves from O13 to O8.", "unstable_mode_per_cm": "34i", "that_mode_mostly_changes": ["Zr6–O10"], "free_energy_at_25_C_kJ_per_mol": {"ωB97M-V": -58.6, "PBE0-D3(BJ)": -36.0, "r²SCAN-D4": -53.9, "LC-ωPBE-D3(BJ)": -57.3, "ωB97M-V in C-PCM": -84.1}, "energy_without_thermal_terms_by_ωB97M-V_kJ_per_mol": -134.4, "centre": "Zr6", "centre's_charge": 1.79, "centre's_neighbours": [{"atoms": "Zr6–O5", "group": "OH(Zr), which leaves", "length_ang": 2.181, "bond_order": 0.45, "charge": -0.82, "hydrogen_bonds_accepted": 0}, {"atoms": "Zr6–O7", "group": "OH", "length_ang": 1.991, "bond_order": 0.91, "charge": -0.84, "hydrogen_bonds_accepted": 0, "angle_from_the_leaving_atom": 169}, {"atoms": "Zr6–O8", "group": "OH", "length_ang": 2.079, "bond_order": 0.64, "charge": -0.85, "hydrogen_bonds_accepted": 1, "angle_from_the_leaving_atom": 80}, {"atoms": "Zr6–O9", "group": "OH", "length_ang": 2.034, "bond_order": 0.75, "charge": -0.83, "hydrogen_bonds_accepted": 1, "angle_from_the_leaving_atom": 85}, {"atoms": "Zr6–O10", "group": "O(C)", "length_ang": 3.406, "bond_order": 0.04, "charge": -0.62, "hydrogen_bonds_accepted": 0, "angle_from_the_leaving_atom": 69}, {"atoms": "Zr6–O15", "group": "OH", "length_ang": 2.036, "bond_order": 0.72, "charge": -0.84, "hydrogen_bonds_accepted": 1, "angle_from_the_leaving_atom": 91}], "other_changing_bonds": [{"atoms": "O8–H28", "length_ang": 1.524, "bond_order": 0.19}, {"atoms": "O13–H28", "length_ang": 1.033, "bond_order": 0.64}]}, {"point": "intermediate 1", "what": "an intermediate with the bond whole, and a new group other than water on the metal", "molecules": "Zr₂C₂H₁₆O₁₂", "free_energy_at_25_C_kJ_per_mol": {"ωB97M-V": -117.6, "PBE0-D3(BJ)": -89.6, "r²SCAN-D4": -110.4, "LC-ωPBE-D3(BJ)": -114.7, "ωB97M-V in C-PCM": -160.1}, "energy_without_thermal_terms_by_ωB97M-V_kJ_per_mol": -182.3, "centre": "Zr6", "centre's_charge": 1.74, "centre's_neighbours": [{"atoms": "Zr6–O5", "group": "OH(Zr), which leaves", "length_ang": 2.183, "bond_order": 0.45, "charge": -0.82, "hydrogen_bonds_accepted": 0}, {"atoms": "Zr6–O7", "group": "OH", "length_ang": 1.994, "bond_order": 0.9, "charge": -0.84, "hydrogen_bonds_accepted": 0, "angle_from_the_leaving_atom": 168}, {"atoms": "Zr6–O8", "group": "OH", "length_ang": 2.05, "bond_order": 0.7, "charge": -0.84, "hydrogen_bonds_accepted": 1, "angle_from_the_leaving_atom": 92}, {"atoms": "Zr6–O9", "group": "OH₂", "length_ang": 2.327, "bond_order": 0.3, "charge": -0.73, "hydrogen_bonds_accepted": 0, "angle_from_the_leaving_atom": 84}, {"atoms": "Zr6–O10", "group": "O(C)", "length_ang": 2.171, "bond_order": 0.47, "charge": -0.64, "hydrogen_bonds_accepted": 0, "angle_from_the_leaving_atom": 81}, {"atoms": "Zr6–O15", "group": "OH", "length_ang": 2.04, "bond_order": 0.74, "charge": -0.82, "hydrogen_bonds_accepted": 1, "angle_from_the_leaving_atom": 87}], "imaginary_modes_counted_as_real_per_cm": ["43i"]}, {"point": "saddle 2", "what": "Between the two ends of its descents, H32 moves from O13 to O5.", "unstable_mode_per_cm": "746i", "that_mode_mostly_changes": ["O5–H32", "O13–H32"], "free_energy_at_25_C_kJ_per_mol": {"ωB97M-V": -87.6, "PBE0-D3(BJ)": -65.3, "r²SCAN-D4": -90.0, "LC-ωPBE-D3(BJ)": -87.3, "ωB97M-V in C-PCM": -124.1}, "energy_without_thermal_terms_by_ωB97M-V_kJ_per_mol": -146.4, "note": "By ωB97M-V, with the thermal terms, it lies under a neighbouring minimum, and so is no barrier from that side.", "centre": "Zr6", "centre's_charge": 1.72, "centre's_neighbours": [{"atoms": "Zr6–O5", "group": "OH(Zr), which leaves", "length_ang": 2.379, "bond_order": 0.26, "charge": -0.76, "hydrogen_bonds_accepted": 1}, {"atoms": "Zr6–O7", "group": "OH", "length_ang": 2.005, "bond_order": 0.88, "charge": -0.85, "hydrogen_bonds_accepted": 0, "angle_from_the_leaving_atom": 176}, {"atoms": "Zr6–O8", "group": "OH", "length_ang": 2.054, "bond_order": 0.69, "charge": -0.84, "hydrogen_bonds_accepted": 1, "angle_from_the_leaving_atom": 83}, {"atoms": "Zr6–O9", "group": "OH", "length_ang": 2.095, "bond_order": 0.61, "charge": -0.85, "hydrogen_bonds_accepted": 1, "angle_from_the_leaving_atom": 83}, {"atoms": "Zr6–O10", "group": "O(C)", "length_ang": 2.274, "bond_order": 0.35, "charge": -0.6, "hydrogen_bonds_accepted": 0, "angle_from_the_leaving_atom": 79}, {"atoms": "Zr6–O16", "group": "OH", "length_ang": 2.023, "bond_order": 0.81, "charge": -0.88, "hydrogen_bonds_accepted": 0, "angle_from_the_leaving_atom": 83}], "other_changing_bonds": [{"atoms": "O5–H32", "length_ang": 1.223, "bond_order": 0.39}, {"atoms": "O13–H32", "length_ang": 1.199, "bond_order": 0.43}]}, {"point": "intermediate 2", "what": "an intermediate with the bond whole, and a new group other than water on the metal", "molecules": "Zr₂C₂H₁₆O₁₂", "free_energy_at_25_C_kJ_per_mol": {"ωB97M-V": -79.2, "PBE0-D3(BJ)": -56.9, "r²SCAN-D4": -79.7, "LC-ωPBE-D3(BJ)": -77.6, "ωB97M-V in C-PCM": -111.3}, "energy_without_thermal_terms_by_ωB97M-V_kJ_per_mol": -150.8, "centre": "Zr6", "centre's_charge": 1.73, "centre's_neighbours": [{"atoms": "Zr6–O5", "group": "OH₂(Zr), which leaves", "length_ang": 2.461, "bond_order": 0.2, "charge": -0.7, "hydrogen_bonds_accepted": 0}, {"atoms": "Zr6–O7", "group": "OH", "length_ang": 2.021, "bond_order": 0.81, "charge": -0.88, "hydrogen_bonds_accepted": 0, "angle_from_the_leaving_atom": 82}, {"atoms": "Zr6–O8", "group": "OH", "length_ang": 2.103, "bond_order": 0.6, "charge": -0.85, "hydrogen_bonds_accepted": 1, "angle_from_the_leaving_atom": 81}, {"atoms": "Zr6–O9", "group": "OH", "length_ang": 1.997, "bond_order": 0.89, "charge": -0.84, "hydrogen_bonds_accepted": 0, "angle_from_the_leaving_atom": 177}, {"atoms": "Zr6–O10", "group": "O(C)", "length_ang": 2.217, "bond_order": 0.41, "charge": -0.63, "hydrogen_bonds_accepted": 0, "angle_from_the_leaving_atom": 79}, {"atoms": "Zr6–O15", "group": "OH", "length_ang": 2.065, "bond_order": 0.67, "charge": -0.84, "hydrogen_bonds_accepted": 1, "angle_from_the_leaving_atom": 81}]}, {"point": "saddle 3", "what": "Between the two ends of its descents, Zr6–O5 breaks.", "unstable_mode_per_cm": "116i", "that_mode_mostly_changes": ["O5–Zr6"], "free_energy_at_25_C_kJ_per_mol": {"ωB97M-V": -67.8, "PBE0-D3(BJ)": -47.2, "r²SCAN-D4": -67.2, "LC-ωPBE-D3(BJ)": -66.2, "ωB97M-V in C-PCM": -100.8}, "energy_without_thermal_terms_by_ωB97M-V_kJ_per_mol": -139.4, "centre": "Zr6", "centre's_charge": 1.78, "centre's_neighbours": [{"atoms": "Zr6–O5", "group": "OH₂(Zr), which leaves", "length_ang": 2.887, "bond_order": 0.08, "charge": -0.71, "hydrogen_bonds_accepted": 0}, {"atoms": "Zr6–O7", "group": "OH", "length_ang": 1.98, "bond_order": 0.93, "charge": -0.83, "hydrogen_bonds_accepted": 0, "angle_from_the_leaving_atom": 173}, {"atoms": "Zr6–O8", "group": "OH", "length_ang": 2.061, "bond_order": 0.68, "charge": -0.84, "hydrogen_bonds_accepted": 1, "angle_from_the_leaving_atom": 83}, {"atoms": "Zr6–O9", "group": "OH", "length_ang": 2.047, "bond_order": 0.72, "charge": -0.89, "hydrogen_bonds_accepted": 1, "angle_from_the_leaving_atom": 65}, {"atoms": "Zr6–O10", "group": "O(C)", "length_ang": 2.168, "bond_order": 0.47, "charge": -0.64, "hydrogen_bonds_accepted": 0, "angle_from_the_leaving_atom": 77}, {"atoms": "Zr6–O15", "group": "OH", "length_ang": 2.082, "bond_order": 0.64, "charge": -0.85, "hydrogen_bonds_accepted": 1, "angle_from_the_leaving_atom": 77}]}, {"point": "the products' complex", "molecules": "ZrC₂H₇O₆⁻ + ZrH₉O₆⁺", "free_energy_at_25_C_kJ_per_mol": {"ωB97M-V": -78.4, "PBE0-D3(BJ)": -51.5, "r²SCAN-D4": -73.6, "LC-ωPBE-D3(BJ)": -74.4, "ωB97M-V in C-PCM": -116.4}, "energy_without_thermal_terms_by_ωB97M-V_kJ_per_mol": -144.8, "centre": "Zr6", "centre's_charge": 1.74, "centre's_neighbours": [{"atoms": "Zr6–O5", "group": "OH₂(Zr), which leaves", "length_ang": 4.03, "bond_order": 0, "charge": -0.73, "hydrogen_bonds_accepted": 0}, {"atoms": "Zr6–O7", "group": "OH", "length_ang": 2.038, "bond_order": 0.73, "charge": -0.83, "hydrogen_bonds_accepted": 1}, {"atoms": "Zr6–O8", "group": "OH", "length_ang": 2.017, "bond_order": 0.83, "charge": -0.88, "hydrogen_bonds_accepted": 0}, {"atoms": "Zr6–O9", "group": "OH", "length_ang": 2.101, "bond_order": 0.6, "charge": -0.86, "hydrogen_bonds_accepted": 1}, {"atoms": "Zr6–O10", "group": "O(C)", "length_ang": 2.382, "bond_order": 0.25, "charge": -0.62, "hydrogen_bonds_accepted": 1}, {"atoms": "Zr6–O13", "group": "O(C)", "length_ang": 2.369, "bond_order": 0.29, "charge": -0.63, "hydrogen_bonds_accepted": 0}, {"atoms": "Zr6–O15", "group": "OH", "length_ang": 1.999, "bond_order": 0.88, "charge": -0.85, "hydrogen_bonds_accepted": 0}]}], "barrier": {"at_25_C_kJ_per_mol": {"ωB97M-V": 49.9, "PBE0-D3(BJ)": 42.5, "r²SCAN-D4": 43.1, "LC-ωPBE-D3(BJ)": 48.4, "ωB97M-V in C-PCM": 59.4}, "range_over_the_methods_kJ_per_mol": 16.9, "that_range_as_percent_of_ωB97M-V's_barrier": 34, "by_ωB97M-V_it_runs": "from intermediate 1 to saddle 3", "its_parts_by_ωB97M-V_kJ_per_mol": {"energy_in_a_vacuum": 43.7, "the_continuum": -0.8, "zero_point_energy": 0.2, "thermal_enthalpy": -4.9, "minus_T_times_entropy": 11.6}, "the_same_rise_by_the_structures'_B3LYP-D4_kJ_per_mol": 47.0}, "rates": [{"celsius": 25, "barrier_by_ωB97M-V_kJ_per_mol": 49.9, "log10_of_the_rate_per_second_with_1_mol_per_L_of_etchant": {"ωB97M-V": 4.1, "PBE0-D3(BJ)": 5.3, "r²SCAN-D4": 5.2, "LC-ωPBE-D3(BJ)": 4.3, "ωB97M-V in C-PCM": 2.4}}, {"celsius": 80, "barrier_by_ωB97M-V_kJ_per_mol": 51.6, "log10_of_the_rate_per_second_with_1_mol_per_L_of_etchant": {"ωB97M-V": 5.2, "PBE0-D3(BJ)": 6.3, "r²SCAN-D4": 6.2, "LC-ωPBE-D3(BJ)": 5.4, "ωB97M-V in C-PCM": 3.8}}], "another_path": {"mechanism": "binding first: the metal takes a new group, beside its waters or in place of one, and the bond breaks afterwards", "points": ["the reactants' complex", {"point": "saddle 4", "what": "Between the two ends of its descents, Zr6–O10 forms.", "unstable_mode_per_cm": "90i", "that_mode_mostly_changes": ["Zr6–O10"], "free_energy_at_25_C_kJ_per_mol": {"ωB97M-V": -51.9, "PBE0-D3(BJ)": -34.3, "r²SCAN-D4": -51.8, "LC-ωPBE-D3(BJ)": -48.9, "ωB97M-V in C-PCM": -79.1}, "energy_without_thermal_terms_by_ωB97M-V_kJ_per_mol": -129.0, "centre": "Zr6", "centre's_charge": 1.76, "centre's_neighbours": [{"atoms": "Zr6–O5", "group": "O(Zr), which leaves", "length_ang": 1.992, "bond_order": 0.84, "charge": -0.82, "hydrogen_bonds_accepted": 0}, {"atoms": "Zr6–O4", "group": "OH", "length_ang": 2.08, "bond_order": 0.66, "charge": -0.84, "hydrogen_bonds_accepted": 1, "angle_from_the_leaving_atom": 91}, {"atoms": "Zr6–O7", "group": "OH", "length_ang": 2.0, "bond_order": 0.87, "charge": -0.86, "hydrogen_bonds_accepted": 0, "angle_from_the_leaving_atom": 110}, {"atoms": "Zr6–O8", "group": "OH₂", "length_ang": 2.309, "bond_order": 0.31, "charge": -0.74, "hydrogen_bonds_accepted": 0, "angle_from_the_leaving_atom": 87}, {"atoms": "Zr6–O9", "group": "OH", "length_ang": 2.016, "bond_order": 0.81, "charge": -0.9, "hydrogen_bonds_accepted": 0, "angle_from_the_leaving_atom": 132}, {"atoms": "Zr6–O10", "group": "O(C)", "length_ang": 3.15, "bond_order": 0.05, "charge": -0.66, "hydrogen_bonds_accepted": 2, "angle_from_the_leaving_atom": 71}]}, {"point": "intermediate 3", "what": "an intermediate with the bond whole, and a new group other than water on the metal", "molecules": "Zr₂C₂H₁₆O₁₂", "free_energy_at_25_C_kJ_per_mol": {"ωB97M-V": -98.7, "PBE0-D3(BJ)": -71.2, "r²SCAN-D4": -92.9, "LC-ωPBE-D3(BJ)": -92.7, "ωB97M-V in C-PCM": -139.1}, "energy_without_thermal_terms_by_ωB97M-V_kJ_per_mol": -175.3, "centre": "Zr6", "centre's_charge": 1.68, "centre's_neighbours": [{"atoms": "Zr6–O5", "group": "O(Zr), which leaves", "length_ang": 1.955, "bond_order": 0.99, "charge": -0.83, "hydrogen_bonds_accepted": 0}, {"atoms": "Zr6–O7", "group": "OH", "length_ang": 2.008, "bond_order": 0.86, "charge": -0.86, "hydrogen_bonds_accepted": 0, "angle_from_the_leaving_atom": 102}, {"atoms": "Zr6–O8", "group": "OH₂", "length_ang": 2.337, "bond_order": 0.28, "charge": -0.75, "hydrogen_bonds_accepted": 0, "angle_from_the_leaving_atom": 163}, {"atoms": "Zr6–O9", "group": "OH₂", "length_ang": 2.295, "bond_order": 0.32, "charge": -0.74, "hydrogen_bonds_accepted": 0, "angle_from_the_leaving_atom": 88}, {"atoms": "Zr6–O10", "group": "O(C)", "length_ang": 2.252, "bond_order": 0.36, "charge": -0.63, "hydrogen_bonds_accepted": 1, "angle_from_the_leaving_atom": 90}, {"atoms": "Zr6–O15", "group": "OH", "length_ang": 2.022, "bond_order": 0.81, "charge": -0.88, "hydrogen_bonds_accepted": 0, "angle_from_the_leaving_atom": 102}]}, {"point": "saddle 5", "what": "Between the two ends of its descents, H23 moves from O16 to O5 and H31 moves from O1 to O16.", "unstable_mode_per_cm": "792i", "that_mode_mostly_changes": ["O5–H23", "O1–H31", "O16–H23", "O16–H31"], "free_energy_at_25_C_kJ_per_mol": {"ωB97M-V": -47.9, "PBE0-D3(BJ)": -36.2, "r²SCAN-D4": -58.3, "LC-ωPBE-D3(BJ)": -49.7, "ωB97M-V in C-PCM": -87.2}, "energy_without_thermal_terms_by_ωB97M-V_kJ_per_mol": -113.4, "centre": "Zr6", "centre's_charge": 1.7, "centre's_neighbours": [{"atoms": "Zr6–O5", "group": "O(Zr), which leaves", "length_ang": 2.024, "bond_order": 0.75, "charge": -0.86, "hydrogen_bonds_accepted": 1}, {"atoms": "Zr6–O7", "group": "OH", "length_ang": 2.003, "bond_order": 0.86, "charge": -0.86, "hydrogen_bonds_accepted": 0, "angle_from_the_leaving_atom": 100}, {"atoms": "Zr6–O8", "group": "OH", "length_ang": 1.999, "bond_order": 0.88, "charge": -0.85, "hydrogen_bonds_accepted": 0, "angle_from_the_leaving_atom": 100}, {"atoms": "Zr6–O9", "group": "OH₂", "length_ang": 2.27, "bond_order": 0.34, "charge": -0.75, "hydrogen_bonds_accepted": 0, "angle_from_the_leaving_atom": 84}, {"atoms": "Zr6–O10", "group": "O(C)", "length_ang": 2.186, "bond_order": 0.46, "charge": -0.64, "hydrogen_bonds_accepted": 0, "angle_from_the_leaving_atom": 157}, {"atoms": "Zr6–O15", "group": "OH₂", "length_ang": 2.323, "bond_order": 0.3, "charge": -0.73, "hydrogen_bonds_accepted": 0, "angle_from_the_leaving_atom": 85}], "other_changing_bonds": [{"atoms": "O1–H31", "length_ang": 1.329, "bond_order": 0.32}, {"atoms": "O5–H23", "length_ang": 1.345, "bond_order": 0.29}, {"atoms": "O16–H23", "length_ang": 1.114, "bond_order": 0.53}, {"atoms": "O16–H31", "length_ang": 1.115, "bond_order": 0.52}]}, "intermediate 1", "saddle 2", "intermediate 2", "saddle 3", "the products' complex"], "barrier_at_25_C_kJ_per_mol": {"ωB97M-V": 50.8, "PBE0-D3(BJ)": 42.5, "r²SCAN-D4": 43.1, "LC-ωPBE-D3(BJ)": 48.4, "ωB97M-V in C-PCM": 59.4}}, "other_minima": [{"point": "intermediate 4", "what": "an intermediate with the bond whole, and a new group other than water on the metal", "molecules": "Zr₂C₂H₁₆O₁₂", "free_energy_at_25_C_kJ_per_mol": {"ωB97M-V": -110.7, "PBE0-D3(BJ)": -75.3, "r²SCAN-D4": -101.5, "LC-ωPBE-D3(BJ)": -103.4, "ωB97M-V in C-PCM": -152.2}, "energy_without_thermal_terms_by_ωB97M-V_kJ_per_mol": -184.0, "centre": "Zr6", "centre's_charge": 1.72, "centre's_neighbours": [{"atoms": "Zr6–O5", "group": "OH(Zr), which leaves", "length_ang": 2.178, "bond_order": 0.49, "charge": -0.81, "hydrogen_bonds_accepted": 0}, {"atoms": "Zr6–O7", "group": "OH₂", "length_ang": 2.391, "bond_order": 0.27, "charge": -0.7, "hydrogen_bonds_accepted": 0, "angle_from_the_leaving_atom": 76}, {"atoms": "Zr6–O8", "group": "OH", "length_ang": 2.073, "bond_order": 0.65, "charge": -0.85, "hydrogen_bonds_accepted": 1, "angle_from_the_leaving_atom": 91}, {"atoms": "Zr6–O9", "group": "OH", "length_ang": 2.07, "bond_order": 0.68, "charge": -0.83, "hydrogen_bonds_accepted": 1, "angle_from_the_leaving_atom": 79}, {"atoms": "Zr6–O10", "group": "O(C)", "length_ang": 2.348, "bond_order": 0.31, "charge": -0.64, "hydrogen_bonds_accepted": 0, "angle_from_the_leaving_atom": 149}, {"atoms": "Zr6–O13", "group": "O(C)", "length_ang": 2.309, "bond_order": 0.34, "charge": -0.65, "hydrogen_bonds_accepted": 0, "angle_from_the_leaving_atom": 155}, {"atoms": "Zr6–O15", "group": "OH", "length_ang": 2.011, "bond_order": 0.84, "charge": -0.86, "hydrogen_bonds_accepted": 0, "angle_from_the_leaving_atom": 95}]}], "ways_into_side_wells": [{"from": "intermediate 1", "to": "intermediate 4", "point": "saddle 6", "what": "Between the two ends of its descents, Zr6–O13 forms.", "unstable_mode_per_cm": "486i", "that_mode_mostly_changes": ["Zr6–O13"], "free_energy_at_25_C_kJ_per_mol": {"ωB97M-V": -83.3, "PBE0-D3(BJ)": -47.6, "r²SCAN-D4": -70.6, "LC-ωPBE-D3(BJ)": -76.0, "ωB97M-V in C-PCM": -120.1}, "energy_without_thermal_terms_by_ωB97M-V_kJ_per_mol": -150.2, "centre": "Zr6", "centre's_charge": 1.75, "centre's_neighbours": [{"atoms": "Zr6–O5", "group": "OH(Zr), which leaves", "length_ang": 2.206, "bond_order": 0.43, "charge": -0.83, "hydrogen_bonds_accepted": 0}, {"atoms": "Zr6–O7", "group": "OH", "length_ang": 2.012, "bond_order": 0.85, "charge": -0.86, "hydrogen_bonds_accepted": 0, "angle_from_the_leaving_atom": 169}, {"atoms": "Zr6–O8", "group": "OH", "length_ang": 2.071, "bond_order": 0.68, "charge": -0.84, "hydrogen_bonds_accepted": 1, "angle_from_the_leaving_atom": 90}, {"atoms": "Zr6–O9", "group": "OH₂", "length_ang": 2.33, "bond_order": 0.31, "charge": -0.69, "hydrogen_bonds_accepted": 0, "angle_from_the_leaving_atom": 91}, {"atoms": "Zr6–O10", "group": "O(C)", "length_ang": 2.233, "bond_order": 0.39, "charge": -0.64, "hydrogen_bonds_accepted": 1, "angle_from_the_leaving_atom": 81}, {"atoms": "Zr6–O13", "group": "O(C)", "length_ang": 2.834, "bond_order": 0.12, "charge": -0.64, "hydrogen_bonds_accepted": 0, "angle_from_the_leaving_atom": 87}, {"atoms": "Zr6–O15", "group": "OH", "length_ang": 2.05, "bond_order": 0.75, "charge": -0.91, "hydrogen_bonds_accepted": 0, "angle_from_the_leaving_atom": 88}]}], "net_reaction": {"about": "That bond's reaction with the neutral reagent, between separate molecules in the continuum with no explicit water, each at 1 mol/L but for water, which is pure. Against eight measured equilibria, ωB97M-V's net reactions are 28 kJ/mol (109%) too favourable for the four in which HF replaces a borate's OH, and 6 (47%) off on average for the rest.", "smiles": "CC(=O)O + [OH][Zr]([OH])([OH])[O][Zr]([OH])([OH])[OH] >> CC(=O)[O][Zr]([OH])([OH])[OH] + [OH][Zr]([OH])([OH])[OH]", "free_energy_at_25_C_kJ_per_mol": {"ωB97M-V": 8.8, "PBE0-D3(BJ)": 10.5, "r²SCAN-D4": 12.6, "LC-ωPBE-D3(BJ)": 6.9, "CCSD(T)": 16.2, "ωB97M-V in C-PCM": 13.1}, "energy_without_thermal_terms_by_ωB97M-V_kJ_per_mol": 25.6}, "other_saddles_or_held_points": {"about": "These are the structures' own B3LYP-D4 energies, with no thermal terms, above the reactants' complex. None is on the paths above.", "list": [{"between": ["the products' complex", "intermediate 4"], "is_a_saddle": true, "energy_kJ_per_mol": 58.4, "changing_bonds_ang": ["O–Zr 3.05"]}]}, "starts_in_the_search": 8896, "series": ["M(OH)₃–OM(OH)₃, in which what changes is the element M", "Zr(OH)₃–OZr(OH)₃ with each etchant"], "structures_ang": {"the separate cluster": ["O -2.193 0.197 0.410", "Zr -0.830 1.626 0.613", "O -0.705 2.315 2.484", "O -1.152 3.175 -0.607", "O 0.803 0.642 0.095", "Zr 1.154 -1.198 -0.498", "O -0.678 -2.026 -0.481", "O 2.355 -2.143 0.782", "O 2.017 -1.304 -2.283", "H -1.859 -0.671 0.086", "H -0.730 1.782 3.292", "H -1.416 3.128 -1.537", "H -1.011 -2.685 -1.108", "H 2.250 -2.194 1.743", "H 1.997 -0.644 -2.992"], "the reactants' complex": ["O 3.911 1.694 -0.998", "Zr 2.819 0.173 -1.692", "O 3.934 -0.097 -3.369", "O 1.786 -1.651 -2.724", "O 1.016 1.011 -1.769", "Zr -0.821 0.488 -1.288", "O -1.877 1.725 -2.441", "O -1.052 1.919 0.479", "O 0.079 -0.792 0.446", "O -2.902 -0.295 2.367", "C -1.933 0.013 3.115", "C -2.040 -0.237 4.603", "O -0.850 0.533 2.683", "O 2.735 -0.990 -0.024", "O -0.806 -1.235 -2.378", "O -2.702 -0.263 -0.208", "H 4.717 2.169 -1.238", "H 4.708 0.469 -3.510", "H 0.784 -1.599 -2.650", "H -2.772 2.086 -2.401", "H -0.988 1.459 1.378", "H 1.066 -0.914 0.395", "H -3.045 -1.124 -0.495", "H -1.963 0.724 5.136", "H -2.985 -0.729 4.867", "H -1.192 -0.859 4.931", "H 3.088 -1.887 0.056", "H -0.136 -0.434 1.339", "H 1.991 -1.771 -3.663", "H -1.371 -2.011 -2.260", "H -2.754 -0.254 0.811", "H -0.448 2.679 0.502"], "saddle 1": ["O 0.099 -2.868 -0.214", "Zr -0.886 -1.800 1.168", "O -2.516 -2.952 1.410", "O -2.221 -0.759 -0.379", "O 0.320 -0.044 0.732", "Zr -0.005 2.087 0.403", "O 0.064 4.059 0.139", "O 2.055 2.000 0.136", "O -0.770 2.088 2.287", "O 0.921 0.524 -2.477", "C 1.912 -0.180 -2.301", "C 2.226 -1.399 -3.123", "O 2.809 0.075 -1.364", "O 0.188 -2.396 2.763", "O -1.529 1.698 -0.890", "O -1.883 -0.269 2.592", "H 0.852 -2.606 -0.761", "H -3.426 -2.866 1.095", "H -3.181 -0.826 -0.268", "H 0.641 4.832 0.150", "H 2.513 2.833 -0.049", "H -1.160 2.886 2.675", "H 1.255 -0.302 0.743", "H 2.402 -2.262 -2.462", "H 1.408 -1.616 -3.820", "H 3.157 -1.224 -3.685", "H 0.057 -2.111 3.678", "H 2.528 0.890 -0.795", "H -2.015 0.198 -0.626", "H -1.442 1.840 -1.844", "H -2.848 -0.200 2.540", "H -1.524 0.670 2.547"], "intermediate 1": ["O -0.927 -3.404 0.097", "Zr -1.227 -1.927 1.416", "O -2.892 -2.561 2.364", "O -2.760 -0.944 0.005", "O 0.059 -0.555 0.313", "Zr 0.057 1.535 -0.319", "O 0.413 3.330 -1.113", "O -0.607 2.149 1.521", "O 2.119 1.611 0.756", "O 1.337 0.720 -1.872", "C 2.566 0.402 -2.081", "C 2.886 -0.166 -3.440", "O 3.461 0.548 -1.218", "O 0.150 -2.537 2.736", "O -1.772 1.163 -1.141", "O -1.541 -0.005 2.630", "H -1.261 -3.569 -0.794", "H -3.788 -2.198 2.369", "H -3.651 -0.783 0.348", "H 0.941 3.704 -1.830", "H -0.054 2.644 2.144", "H 2.776 1.191 0.119", "H 0.796 -1.058 -0.067", "H 3.953 -0.404 -3.534", "H 2.285 -1.075 -3.603", "H 2.595 0.561 -4.214", "H 0.362 -2.234 3.629", "H 2.175 1.115 1.588", "H -2.469 -0.103 -0.475", "H -2.343 1.821 -1.562", "H -1.205 0.874 2.257", "H -2.434 0.153 2.972"], "saddle 2": ["O -2.367 -1.763 0.813", "Zr -2.469 0.218 0.587", "O -3.422 0.377 -1.166", "O -1.048 0.558 2.295", "O -0.482 0.057 -0.604", "Zr 1.672 0.998 -0.238", "O 3.535 1.656 0.101", "O 0.603 2.714 0.126", "O 1.388 0.230 1.690", "O 2.220 -1.183 -0.575", "C 1.550 -2.243 -0.697", "C 2.255 -3.559 -0.833", "O 0.269 -2.239 -0.741", "O -3.977 0.624 1.836", "O -1.940 2.429 0.335", "O 1.720 1.058 -2.260", "H -1.675 -2.369 0.512", "H 0.996 3.515 0.501", "H -1.137 1.384 2.794", "H 4.152 1.979 -0.570", "H -0.041 0.428 2.098", "H 1.637 -0.677 1.915", "H -0.704 0.311 -1.515", "H 3.220 -3.537 -0.310", "H 2.449 -3.727 -1.907", "H 1.628 -4.381 -0.466", "H -0.940 2.614 0.254", "H -4.681 1.285 1.796", "H -3.555 1.124 -1.765", "H -2.370 2.885 -0.404", "H 1.668 0.354 -2.919", "H -0.152 -1.118 -0.684"], "intermediate 2": ["O -2.376 -1.764 -0.395", "Zr -2.620 0.182 -0.017", "O -1.592 0.706 -1.936", "O -3.181 0.175 1.897", "O -0.362 0.002 0.778", "Zr 1.707 1.016 -0.089", "O 2.180 1.042 1.876", "O 0.899 0.330 -1.905", "O 3.380 1.783 -0.861", "O 2.308 -1.115 0.020", "C 1.746 -2.245 0.217", "C 2.587 -3.478 0.015", "O 0.538 -2.353 0.562", "O -4.373 0.537 -0.898", "O 0.485 2.681 -0.098", "O -2.010 2.334 0.319", "H -1.572 -2.292 -0.272", "H 0.716 3.464 -0.619", "H -3.203 0.850 2.588", "H 2.280 0.329 2.520", "H -2.234 2.711 1.184", "H 4.131 2.124 -0.354", "H -0.062 -0.991 0.743", "H 3.505 -3.399 0.616", "H 2.892 -3.530 -1.043", "H 2.037 -4.388 0.284", "H 1.076 -0.571 -2.210", "H -5.166 0.945 -0.525", "H -1.759 1.587 -2.306", "H -0.563 0.555 -1.968", "H -1.017 2.537 0.153", "H -0.378 0.235 1.722"], "saddle 3": ["O -3.999 -0.213 -0.400", "Zr -2.571 0.222 0.928", "O -2.176 2.026 -0.386", "O -2.349 -1.555 1.831", "O -0.841 -0.494 -0.343", "Zr 1.572 0.985 -0.916", "O 3.299 1.811 -1.418", "O 0.293 2.599 -0.831", "O 0.527 0.338 -2.553", "O 2.280 -1.054 -0.717", "C 1.925 -2.210 -0.278", "C 3.002 -3.263 -0.220", "O 0.756 -2.474 0.086", "O -3.725 1.151 2.281", "O 1.531 0.952 1.166", "O -0.863 1.191 2.044", "H -4.381 0.293 -1.129", "H 1.936 0.200 1.622", "H -1.757 -2.274 1.572", "H 3.652 1.910 -2.314", "H 0.103 1.113 1.710", "H 0.741 -0.490 -3.005", "H -0.779 -0.330 -1.308", "H 3.820 -2.908 0.426", "H 3.422 -3.408 -1.228", "H 2.612 -4.215 0.162", "H 0.539 3.389 -0.329", "H -3.464 1.579 3.108", "H -1.205 2.283 -0.576", "H -2.650 2.068 -1.230", "H -0.978 2.090 2.389", "H -0.273 -1.312 -0.143"], "the products' complex": ["O 0.425 -4.211 -0.192", "Zr -0.832 -2.655 -0.214", "O -2.075 -3.270 -1.652", "O 0.717 -1.757 -1.631", "O 0.253 -1.356 1.256", "Zr 1.619 1.958 -0.585", "O 1.241 0.735 -2.171", "O 3.571 2.467 -0.604", "O 2.065 0.305 0.633", "O -0.612 1.541 0.140", "C -0.431 2.102 1.275", "C -1.475 2.012 2.342", "O 0.677 2.688 1.463", "O -1.937 -3.116 1.406", "O 0.944 3.704 -1.286", "O -1.804 -0.647 -0.626", "H 1.177 -4.416 -0.765", "H -2.833 -2.831 -2.060", "H 0.890 -0.781 -1.838", "H 0.772 1.032 -2.965", "H 3.909 3.319 -0.915", "H -0.260 -0.961 1.977", "H 0.990 -0.677 0.997", "H -2.474 2.162 1.909", "H -1.442 0.990 2.757", "H -1.286 2.732 3.147", "H -2.827 -3.491 1.360", "H 2.632 0.399 1.412", "H 1.564 -2.217 -1.724", "H 0.446 4.499 -1.060", "H -1.405 0.210 -0.295", "H -2.198 -0.468 -1.493"], "saddle 4": ["O -1.176 -0.843 -1.012", "Zr -0.493 -1.429 1.087", "O -2.054 -3.103 0.524", "O -1.871 2.058 1.160", "O 0.435 0.293 1.130", "Zr 0.174 2.245 0.827", "O 0.656 3.255 2.484", "O 2.403 2.335 0.229", "O -0.069 3.325 -0.857", "O 0.546 0.812 -1.954", "C 1.699 0.369 -2.253", "C 1.790 -0.973 -2.951", "O 2.766 0.981 -1.959", "O -0.516 -1.972 3.027", "O 0.896 -2.705 0.447", "O -2.492 -0.395 1.481", "H -1.423 -1.542 -1.635", "H -1.849 -4.002 0.830", "H -2.879 -0.536 2.359", "H 0.780 4.215 2.517", "H 3.020 1.950 0.870", "H 0.116 2.771 -1.638", "H -0.530 -0.218 -1.487", "H 2.768 -1.115 -3.428", "H 1.656 -1.757 -2.187", "H 0.983 -1.086 -3.688", "H -0.985 -1.529 3.747", "H 2.581 1.862 -0.653", "H -2.522 2.658 0.770", "H -2.982 -2.945 0.765", "H 0.927 -3.594 0.071", "H -2.352 0.617 1.374"], "intermediate 3": ["O 0.395 -0.601 -4.091", "Zr -0.551 -0.780 -2.322", "O -2.031 -2.021 -2.965", "O -1.759 -0.942 -0.322", "O 0.135 0.837 -1.329", "Zr 1.163 1.382 0.243", "O 0.272 3.112 0.738", "O 2.332 1.357 2.266", "O 2.179 -0.676 0.191", "O -0.243 0.216 1.560", "C -0.379 -0.082 2.808", "C -1.590 -0.903 3.172", "O 0.444 0.267 3.681", "O 0.782 -2.104 -1.456", "O 2.835 2.162 -0.585", "O -2.167 0.832 -2.919", "H 1.174 -0.058 -4.274", "H -2.968 -2.076 -2.740", "H -1.272 -0.548 0.451", "H 0.331 3.639 1.546", "H -2.705 0.690 -3.714", "H 2.338 -1.137 1.029", "H -1.883 1.760 -2.943", "H -1.506 -1.891 2.692", "H -1.674 -1.029 4.258", "H -2.497 -0.424 2.774", "H 1.273 -2.750 -1.982", "H 1.686 -1.321 -0.422", "H -2.093 -1.805 -0.038", "H 3.628 1.675 -0.846", "H 1.695 1.003 2.960", "H 2.657 2.215 2.580"], "saddle 5": ["O 3.064 2.355 -1.270", "Zr 1.756 0.797 -1.879", "O 2.691 0.791 -3.639", "O -0.118 1.027 -2.673", "O 0.917 1.171 0.006", "Zr -0.529 0.340 1.153", "O -1.722 1.929 1.408", "O 0.354 0.398 2.946", "O 0.481 -1.622 0.620", "O -2.045 -1.120 1.746", "C -2.403 -2.326 1.468", "C -3.711 -2.785 2.064", "O -1.725 -3.088 0.744", "O 2.130 -1.132 -1.366", "O -1.646 -0.026 -0.851", "O 2.128 3.123 0.803", "H 3.628 2.838 -1.889", "H 3.267 1.101 -4.346", "H -0.275 0.896 -3.620", "H -2.386 2.358 0.854", "H 1.002 -0.173 3.379", "H -0.213 -2.325 0.506", "H 1.486 2.237 0.596", "H -3.910 -3.838 1.831", "H -3.690 -2.638 3.155", "H -4.525 -2.158 1.666", "H 2.499 -1.780 -1.984", "H 1.091 -1.595 -0.172", "H -1.143 0.346 -1.642", "H -1.856 -0.948 -1.064", "H 2.718 2.934 -0.124", "H 2.686 2.913 1.571"], "intermediate 4": ["O -2.205 1.976 0.492", "Zr -0.790 2.779 -1.137", "O -1.443 0.814 -2.106", "O -2.461 3.602 -1.901", "O 0.545 1.399 -0.084", "Zr 0.588 -0.647 0.660", "O 2.279 -0.609 -1.029", "O -0.513 -1.296 -0.973", "O -0.955 0.159 1.780", "O 1.446 -2.827 0.500", "C 0.655 -3.270 1.388", "C 0.699 -4.695 1.844", "O -0.167 -2.441 1.903", "O 0.467 3.067 -2.684", "O 2.175 -0.363 1.861", "O -0.180 4.314 0.004", "H -2.586 2.640 1.085", "H -2.391 0.704 -2.273", "H -1.107 -0.060 -1.700", "H 2.023 -0.114 -1.825", "H -0.200 -1.951 -1.612", "H -1.771 1.259 1.077", "H 1.450 1.740 -0.169", "H 1.298 -4.737 2.770", "H 1.175 -5.335 1.090", "H -0.312 -5.054 2.080", "H 0.518 2.540 -3.493", "H -1.480 -0.460 2.308", "H -3.392 3.467 -1.680", "H 3.080 -0.700 1.817", "H 0.434 4.315 0.750", "H 3.120 -0.217 -0.743"], "saddle 6": ["O -0.640 -3.396 -0.448", "Zr -0.409 -2.180 1.124", "O -1.939 -2.779 2.295", "O -2.025 -0.771 0.242", "O 0.862 -0.773 0.041", "Zr 1.193 1.382 -0.298", "O 1.243 3.303 -0.897", "O 0.264 1.808 1.503", "O 2.915 1.387 1.272", "O -0.870 1.192 -1.133", "C -0.794 0.985 -2.415", "C -2.083 0.800 -3.162", "O 0.324 0.945 -2.961", "O 1.101 -3.172 1.979", "O 2.923 0.874 -1.273", "O -0.244 -0.464 2.634", "H -1.261 -3.402 -1.188", "H -2.659 -2.276 2.698", "H -2.730 -0.468 0.834", "H 1.704 3.701 -1.648", "H 0.637 2.395 2.176", "H 3.733 0.946 0.992", "H 1.570 -1.285 -0.382", "H -2.630 -0.054 -2.732", "H -2.714 1.692 -3.025", "H -1.902 0.628 -4.230", "H 1.582 -3.048 2.808", "H 2.727 1.088 2.176", "H -1.698 0.026 -0.253", "H 2.862 0.830 -2.240", "H -0.972 -0.373 3.267", "H -0.069 0.459 2.244"]}, "run_times": ["search by a learned potential (OrbMol-v2) plus a model of solvation (32 atoms): 904 s on 32 vCPUs (AMD EPYC).", "convergence of saddles, with the descents to their ends, by B3LYP-D4 in C-PCM water, in PySCF, 10 runs (32 atoms): 858 to 3,436 s each on 16 vCPUs (AMD EPYC, Intel Xeon).", "relaxation of the lowest candidates by B3LYP-D4 in C-PCM water, in PySCF, 11 runs (32 atoms): 148 to 1,819 s each on 16 vCPUs (AMD EPYC, Intel Xeon).", "search by a learned potential (OrbMol-v2) plus a model of solvation, 6 runs (14 to 32 atoms): 90 to 2,198 s each on 16 vCPUs (AMD EPYC, Intel Xeon).", "vibrations by B3LYP-D4 in C-PCM water, in PySCF, 13 runs (32 atoms): 1,068 to 1,849 s each on 32 vCPUs (AMD EPYC, Intel Xeon).", "def2-TZVPD single points in PySCF, in four functionals in SMD water, and in ωB97M-V also in C-PCM and a vacuum, 19 runs (32 atoms): 1,161 to 2,059 s each on 8 vCPUs (AMD EPYC, Intel Xeon).", "relaxation of the lowest candidates by B3LYP-D4 in C-PCM water, in PySCF (15 atoms): 233 s on 8 vCPUs (AMD EPYC).", "vibrations by B3LYP-D4 in C-PCM water, in PySCF, 3 runs (14 to 17 atoms): 131 to 340 s each on 16 vCPUs (AMD EPYC).", "relaxation of the lowest candidates by B3LYP-D4 in C-PCM water, in PySCF, 4 runs (8 to 17 atoms): 30 to 304 s each on 4 vCPUs (AMD EPYC, Intel Xeon).", "search by a learned potential (OrbMol-v2) plus a model of solvation, 2 runs (8 to 9 atoms): 22 to 228 s each on 4 vCPUs (AMD EPYC).", "vibrations by B3LYP-D4 in C-PCM water, in PySCF, 2 runs (8 to 9 atoms): 50 to 128 s each on 4 vCPUs (AMD EPYC).", "def2-TZVPD single points in PySCF, in four functionals in SMD water, and in ωB97M-V also in C-PCM and a vacuum, 5 runs (8 to 17 atoms): 44 to 511 s each on 4 vCPUs (AMD EPYC)."]}